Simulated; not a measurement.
{"formula": "GdTbAg2Se4", "space_group": "Cmm2", "property": "band gap", "method": {"name": "HSE06, without phonons or spin–orbit coupling", "program": "our DFT code", "known_error": "In our tests on 80 compounds of Cu or Ag, HSE06 missed the measured gap by 0.35 eV on average, and was usually too narrow."}, "notes": ["Whether the gap is direct is judged in the zone of the magnetic cell, which is twice as large as the crystal's primitive cell and folds its bands.", "Real 4f levels can lie within the gap, and absorb light below it.", "HSE06 with spin–orbit coupling isn't set up here for magnets.", "The remaining notes are on the crystal's structure and ground state.", "Tb is calculated as trivalent, with its 4f electrons held in the core, so their moment and levels are left out. Its PAW file is pslibrary's, regenerated with an added f projector that was set by agreement with VASP.", "r²SCAN can choose the wrong magnetic order, or give one to a crystal that really has none."], "structure": {"cell": {"a": 9.616, "b": 9.623, "c": 4.311}, "sites": [["Ag", "4c", 0.25, 0.25, 0], ["Gd", "2a", 0, 0, 0.2173], ["Tb", "2b", 0, 0.5, 0.7839], ["Se", "4d", 0.2029, 0, 0.7251], ["Se", "4e", 0, 0.2992, 0.2739]], "relaxed_in": "r²SCAN", "starting_structure": "a calculated one from the Open Quantum Materials Database"}, "values": {"band_gap_eV": 1.82, "gap_type": "direct", "least_direct_gap_eV": 1.82, "band_gap_with_spin_orbit_eV": null}, "ground_state": {"method": "r²SCAN", "program": "our DFT code", "energy_above_hull_meV_per_atom": 0, "band_gap_eV": 1.36, "magnetic_order_without_the_4f_moments_of_Tb": "antiferromagnetic"}, "run_times": {"this_property": ["Our DFT code, HSE06 single point with band energies (16 atoms, 3×3×3 k-mesh, bands at 5 k-points, spin-polarised): 14 min on 16 vCPUs (Intel Xeon).", "Our DFT code, PBEsol+U single point (16 atoms, 9 k-points, spin-polarised): 25 s on 4 vCPUs (Intel Xeon).", "Our DFT code, HSE06 single point (16 atoms, 3×3×3 k-mesh, spin-polarised): 3.9 min on 16 vCPUs (Intel Xeon).", "Together these used 4.8 vCPU-hours."]}}